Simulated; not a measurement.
{"formula": "WO3", "space_group": "P6/mmm", "property": "lattice thermal conductivity", "of": {"temperature_K": 300}, "method": {"name": "harmonic phonons by finite displacements in r²SCAN", "program": "Our DFT code for the forces and phonopy 4.13 for the interpolation, with our own scripts for the force constants and sums", "known_error": "In our tests of r²SCAN, 11 of 136 crystals with a measured structure had an imaginary mode, and in 7 crystals whose lowest mode was at 20i to 73i cm⁻¹, VASP's lay within 9 cm⁻¹ of it."}, "notes": ["The values leave out spin–orbit coupling."], "caution": "The crystal's structure or ground state is in some doubt; see the notes after the results.", "values": {"conductivity_W_per_m_K": null}, "structure": {"cell": {"a": 7.381, "c": 3.797}, "sites": [["W", "3f", 0.5, 0, 0], ["O", "3g", 0.5, 0, 0.5], ["O", "6l", 0.2142, 0.4284, 0]], "relaxed_in": "r²SCAN", "starting_structure": "a calculated one from the Materials Project"}, "ground_state": {"method": "r²SCAN", "program": "our DFT code", "energy_above_hull_meV_per_atom": 48, "magnetic_order": "none"}, "notes_on_the_results": {"notes": ["No conductivity was calculated, since the Boltzmann equation needs every phonon to be real.", "There are imaginary modes at 6 of the 6 wavevectors that were calculated. The lowest calculated mode is 308i cm⁻¹ at Γ. It has 79% of its kinetic energy on O and 21% on W, and moves the atoms mostly along c. O moves furthest. So the crystal would distort at 0 K.", "The remaining notes are on the crystal's structure and ground state.", "The crystal lies 48 meV per atom above another structure of this formula, a measured one (COD 2106293) in space group P-1.", "At its size, the gap in r²SCAN is typically 20 to 40% too narrow, by our tests, and can be under half the real one."]}, "run_times": {"this_property": ["Our DFT code, r²SCAN single point (12 atoms, 432 k-points): 13 s on 4 vCPUs (AMD EPYC).", "Our DFT code, r²SCAN single point, 30 runs: from 15 s (12 atoms, 432 k-points) to 1.8 min (48 atoms, 108 k-points) on 16 vCPUs, summing to 23 min.", "Our DFT code, r²SCAN DFPT permittivity and Born charges with their ground state (12 atoms, 112 k-points, 396-point k-mesh for the density and further k-points of its own for the field's response): 30 s on 16 vCPUs (AMD EPYC).", "phonopy, phonon spectrum and thermal properties from given force constants (12 atoms): 6 s on 4 vCPUs (Intel Xeon).", "phonopy, phonon density of states from given force constants (12 atoms): 4 s on 4 vCPUs (Intel Xeon).", "Together these used 6.3 vCPU-hours."]}}